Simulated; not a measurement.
{"formula": "Cu2SiSe3", "space_group": "Cmc2_1", "property": "large polarons", "method": {"name": "r²SCAN, by Fröhlich's model and Feynman's solution of it, from the band masses, the Born charges and the vibrations at Γ", "program": "dft", "known_error": "In our tests on six simple semiconductors and halides, the electrons' coupling lay within 20% of the value that follows from measurements in five (listed by Devreese, arXiv:cond-mat/0004497) and was half of it in CuCl (whose measured phonon we took from memory), and holes, edges of d or f bands and compounds of Pb, Bi or Po weren't tested."}, "notes": ["Spin–orbit coupling is left out. Where an edge is made of the levels of Se, other than s levels, it can change that carrier's mass severalfold, and the other values change with the mass.", "Masses are in electron masses, at the polar phonons' energy from each band edge, and α is the Fröhlich coupling. The model leaves out short-range forces, which can trap a carrier whatever its α.", "Here k is in the reciprocal vectors of the cell that is given.", "The remaining notes are on the crystal's structure and ground state.", "r²SCAN puts Cu's and Ag's filled d levels too high, so such a compound's gap is typically 0.6 to 1.1 eV too narrow, and can close."], "caution": "Some of these results are doubtful; see the notes after them.", "structure": {"cell": {"a": 11.557, "b": 6.717, "c": 6.399}, "sites": [["Cu", "8b", 0.1627, 0.1639, 0], ["Si", "4a", 0, 0.3303, 0.4717], ["Se", "4a", 0, 0.3391, 0.8485], ["Se", "8b", 0.1639, 0.1739, 0.3731]], "relaxed_in": "r²SCAN", "starting_structure": "a calculated one from the Open Quantum Materials Database"}, "values": {"electron_frohlich_coupling": 0.119, "electron_polaron_binding_meV": 4.3, "electron_polaron_mass_m_e": 0.14, "hole_frohlich_coupling": 0.272, "hole_polaron_binding_meV": 9.8, "hole_polaron_mass_m_e": 0.76, "mean_longitudinal_polar_phonon_meV": 36}, "ground_state": {"method": "r²SCAN", "program": "dft", "energy_above_hull_meV_per_atom": 24, "magnetic_order": "none"}, "notes_on_the_results": {"notes": ["ε∞ is 9.65 and ε₀ is 11.4, and 1/ε∞ − 1/ε₀, as a mean over directions, is 0.0158. The longitudinal polar modes that screen most lie between 18 and 54 meV. One mean stands for them only roughly.", "Electrons, at Γ: the conductivity mass is 0.14, and α uses ⟨√m⟩² = 0.14. Summed over the polar modes, α is 0.12, and with a mean phonon of 36 meV the length √(ħ/2mω) is 27.1 Å. The polaron is bound by 4.3 meV, and its mass is 0.14. Another valley at a point near k = (1, 0.33, 0.29), 0.15 eV further from the gap, is left out.", "Holes, at a point near k = (1, 0.26, 0): the conductivity mass is 0.72, and α uses ⟨√m⟩² = 0.74. Summed over the polar modes, α is 0.27, and with a mean phonon of 36 meV the length √(ħ/2mω) is 12.0 Å. The polaron is bound by 9.8 meV, and its mass is 0.76. Another valley at Γ, 0.08 eV further from the gap, is left out.", "With so narrow a calculated gap, ε∞ and a light band's mass can be far off, and the polarons' values with them."]}, "run_times": {"this_property": ["r²SCAN DFPT Γ-point phonons, permittivity and Born charges with their ground state (12 atoms, 96 k-points, 336-point k-mesh for the density and further k-points of its own for the field's response): 4.0 min on 16 vCPUs (AMD EPYC).", "r²SCAN single point with band energies, 6 runs (12 atoms, 96 k-points): from 23 s (bands at 6 k-points) to 49 s (bands at 56 k-points) on 4 vCPUs (AMD EPYC), summing to 3.0 min.", "r²SCAN single point with band energies (12 atoms, 96 k-points, bands at 98 k-points): 20 s on 16 vCPUs (AMD EPYC).", "Together these used 82 vCPU-minutes."]}}